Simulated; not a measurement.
{"formula": "HfSb", "space_group": "Cmcm", "property": "orbital make-up of the electronic states", "method": {"name": "r²SCAN, with Löwdin's projections of the states", "program": "our DFT code", "known_error": "In our tests on 61 crystals, our DFT code and VASP agreed within 0.05 eV on a centre and 1 point on a share nine times in ten, but another choice of orbitals often changes a share by 10 to 60% of itself, and typically moves a centre by 0.1 eV, or by 0.3 for an early metal's d and 0.7 for a metal's p."}, "notes": ["Our DFT code projects the states on free atoms' orbitals, made orthogonal by Löwdin's method, and our own script averages over energy, so counts and shares are approximate.", "A shell's centre is the mean energy of the middle 80% of its filled states, over all its element's atoms, and its marks are the means around their 10% and 90% points. Its count includes its share of the bonds, so a formally empty shell has one too.", "Energies are from the Fermi level, and states are counted down to −17 eV. A shell may have gaps between its marks, so its centre is a mean and needn't be a level. Weight in a distant band can pull a mark far out, and the centre too.", "Densities of states are of both spins, and are converged to about 5%, except beside narrow peaks and in dips. Those at the Fermi level are averaged over about 0.1 eV, so beside a steep edge they take in its tail.", "The rest of the states lies in shells that aren't named, such as most elements' outer s, or in no orbital, as between the atoms. Most metals' empty p shells aren't projected on, so their neighbours' counts and shares take in part of that weight.", "These states are calculated without spin–orbit coupling, which would split Hf 5d and Sb 5p."], "structure": {"cell": {"a": 3.79, "b": 10.405, "c": 13.959}, "sites": [["Hf", "4c", 0, 0.1162, 0.25], ["Hf", "8f", 0, 0.4289, 0.108], ["Sb", "4c", 0, 0.8281, 0.25], ["Sb", "8f", 0, 0.1419, 0.0491]], "relaxed_in": "r²SCAN", "starting_structure": "a calculated one from the Materials Project"}, "values": {"filled_shells": {"Hf 5d": {"electrons_per_atom": 3.2, "centre_eV": -2.09, "lower_mark_eV": -6.9, "upper_mark_eV": -0.3}, "Sb 5s": {"electrons_per_atom": 1.5, "centre_eV": -9.76, "lower_mark_eV": -11.3, "upper_mark_eV": -5.9}, "Sb 5p": {"electrons_per_atom": 3.5, "centre_eV": -3.21, "lower_mark_eV": -5.8, "upper_mark_eV": -1.2}}, "states_at_the_fermi_level_per_eV_per_atom": 0.57, "mean_states_per_eV_per_atom_in_ranges_from_the_fermi_level": {"−1.5 to 0 eV": 0.69, "−0.3 to 0 eV": 0.72, "0 to 0.3 eV": 0.38, "0 to 1.5 eV": 0.36}, "shares_at_the_fermi_level_percent": {"Hf 5d": 80, "Sb 5p": 15, "Sb 5s": 1, "the rest": 4}, "states_at_the_fermi_level_per_eV_per_atom_of_its_element": {"Hf 5d": 0.92, "Sb 5s": 0.012, "Sb 5p": 0.17}}, "ground_state": {"method": "r²SCAN", "program": "our DFT code", "energy_above_hull_meV_per_atom": 0, "magnetic_order": "none"}, "notes_on_the_results": {"notes": ["Within 1.5 eV of the Fermi level the density of states, per eV and atom and averaged over about 0.1 eV, is highest (0.84) at −0.75 eV. Within 1.5 eV of the Fermi level it is lowest (0.14) at +0.65 eV."]}, "run_times": {"this_property": ["Our DFT code, r²SCAN single point with density of states (12 atoms, 300 k-points, 1,620-point k-mesh for the density of states): 63 s on 16 vCPUs (AMD EPYC)."]}}